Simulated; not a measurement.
{"formula": "TiWB", "space_group": "Fmmm", "property": "relaxed structure and formation energy", "method": {"name": "r²SCAN", "program": "our DFT code", "known_error": "On alloys and other crystals with few anions or none in our tests, it missed measured formation enthalpies by 0.05 eV per atom and volumes by 1.5% on average. Its competing phases and elements may have used any of our builds. Put on one zero, their energies agreed within 0.13 meV per atom in nine of ten, but about one magnetic run in fifty ended in another state."}, "notes": ["A learned potential took the relaxation's first steps, and DFT finished it. No distortion of lower symmetry was looked for, except any that an order of spins or orbitals brings, so the crystal may be unstable against one.", "The values with spin–orbit coupling rest on a further run, with no atom moved. All the others leave it out. In our tests on six compounds, our DFT code and VASP differed by 0.01 eV per atom on average in the coupling's effect on the formation energy.", "The hull is built from a list of measured and predicted phases of these elements, in the same method. Most of those were relaxed by a learned potential and then loosely by DFT, which in a few left the potential's cell as it was.", "In our tests the cohesive energies of 22 transition metals missed by 0.4 eV per atom on average, and a compound carries its elements' errors in proportion.", "The states at the Fermi level are averaged over about 0.1 eV.", "The formation energy is relative to ω-Ti (lower in r²SCAN than its usual form), bcc W and α-rhombohedral B."], "structure": {"cell": {"a": 4.666, "b": 7.786, "c": 8.068}, "sites": [["Ti", "8h", 0, 0.1688, 0], ["W", "8i", 0, 0, 0.3363], ["B", "8f", 0.25, 0.25, 0.25]], "relaxed_in": "r²SCAN", "before_relaxation": {"source": "a calculated one from the Alexandria database", "space_group": "Fmmm", "cell": {"a": 4.688, "b": 7.812, "c": 8.11}, "sites": [["Ti", "8h", 0, 0.1686, 0], ["W", "8i", 0, 0, 0.3364], ["B", "8f", 0.25, 0.25, 0.25]]}}, "values": {"formation_energy_eV_per_atom": -0.535, "energy_above_hull_meV_per_atom": 80, "cohesive_energy_eV_per_atom": 6.82, "band_gap_eV": 0.0, "states_at_fermi_level_per_eV_per_atom": 0.6, "unenhanced_sommerfeld_coefficient_mJ_per_K2_per_mol_of_atoms": 1.41, "density_g_per_cm3": 10.99, "volume_Å3_per_atom": 12.21, "magnetic_order": "none", "formation_energy_with_spin_orbit_eV_per_atom": -0.524, "band_gap_with_spin_orbit_eV": 0.0, "states_at_fermi_level_with_spin_orbit_per_eV_per_atom": 0.61, "dimensions_of_bonding": 3, "is_polar": false, "nearest_neighbours_Å": {"B–B": 2.33, "W–B": 2.37, "Ti–B": 2.41}, "neighbours": {"Ti": "4 B at 2.41 Å, 3 Ti (1 at 2.63 and 2 at 2.65 Å) and 8 W (2 at 2.90, 4 at 2.99 and 2 at 3.01 Å)", "W": "4 B at 2.37 Å, 3 W (1 at 2.64 and 2 at 2.72 Å) and 8 Ti (2 at 2.90, 4 at 2.99 and 2 at 3.01 Å)", "B": "2 B at 2.33 Å, 4 W at 2.37 Å and 4 Ti at 2.41 Å"}, "lowest_mixture_of_other_formulas": [{"formula": "Ti3B4", "space_group": "Immm", "share_of_atoms": 0.583, "formation_energy_eV_per_atom": -0.993, "structure_is_from": "the Materials Project"}, {"formula": "TiW4", "space_group": "R-3m", "share_of_atoms": 0.417, "formation_energy_eV_per_atom": -0.085, "structure_is_from": "our own calculations"}], "energy_above_that_mixture_meV_per_atom": 80}, "notes_on_the_results": {"notes": ["Another structure of this formula, one from Alexandria in space group Cmcm, lies 73 meV per atom below the crystal. That structure has a formation energy of −0.608 eV per atom and 12.3 Å³ per atom, and is listed with 6 atoms in its primitive cell. On its own mesh of k-points, that structure's gap is zero in r²SCAN.", "No lower state came from starting with parallel or opposed spins."]}, "run_times": {"relaxation_and_ground_state": ["The learned potential PET-MAD, first guess at the structure, which DFT may not use (6 atoms): 10 s on 4 vCPUs (Intel Xeon).", "Our DFT code, r²SCAN single point, 11 runs: from 6 s (6 atoms, 8×8×8 k-mesh, spin-polarised, light settings) to 23 s (12 atoms, 256 k-points, spin-polarised, light settings) on 4 vCPUs, summing to 2.2 min.", "Our DFT code, r²SCAN relaxation (6 atoms, 8×8×8 k-mesh, 5 steps): 7 s on 4 vCPUs (AMD EPYC).", "Our DFT code, r²SCAN single point with band energies (6 atoms, 9×9×9 k-mesh, bands at 450 k-points): 11 s on 16 vCPUs (Intel Xeon).", "Our DFT code, r²SCAN single point with density of states (6 atoms, 256 k-points, 2,048-point k-mesh for the density of states): 11 s on 4 vCPUs (AMD EPYC).", "Our DFT code, r²SCAN+SOC single point with density of states (6 atoms, 256 k-points, 2,048-point k-mesh for the density of states): 6 s on 16 vCPUs (AMD EPYC).", "Together these used 15 vCPU-minutes."]}}